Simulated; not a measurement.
{"formula": "Ca2Pd4GaSb3", "space_group": "P-4m2", "property": "Mössbauer parameters", "of": {"nucleus": "121Sb"}, "method": {"name": "r²SCAN", "program": "dft", "known_error": "In our tests its isomer shifts missed 16 measured ones by 0.5 mm/s on average, and its quadrupole couplings missed 83 measured ones of various elements, three of them Sb's, by 10% in the median."}, "notes": ["The parameters are for atoms at rest. Velocities are for the γ ray of 37.13 keV. The coupling is eQVzz, for the ground level's tabulated quadrupole moment Q of −543 mb (Stone, IAEA, INDC(NDS)-0833, 2021). A site's number counts its element's sites in the structure's order.", "The isomer shift is against InSb, from the density at the nucleus by a straight line that is fitted to the measured shifts of 16 sites. In our tests that line put InSb itself at +0.47 mm/s, and not at zero. How well it ranks similar crystals hasn't been tested.", "Spin–orbit coupling is left out, which can move the gradients at and beside Sb. In our tests it moved some heavy elements' by next to nothing, and Bi's in Bi₂Se₃ by over half."], "caution": "Some of these results are doubtful; see the notes after them.", "values": {"sites": {"Sb1": {"isomer_shift_mm_per_s": 1.04, "quadrupole_coupling_mm_per_s": 4.67, "Vzz_1e21_V_per_m2": -10.6, "asymmetry": 0, "Vzz_axis": "along c"}, "Sb2": {"isomer_shift_mm_per_s": 1.56, "quadrupole_coupling_mm_per_s": -0.63, "Vzz_1e21_V_per_m2": 1.43, "asymmetry": 0.31, "Vzz_axis": "along c (towards a neighbouring Pd)"}}, "mean_isomer_shift_mm_per_s": 1.39}, "structure": {"cell": {"a": 4.417, "c": 10.987}, "sites": [["Ca", "2g", 0, 0.5, 0.247], ["Pd", "1a", 0, 0, 0], ["Pd", "1b", 0.5, 0.5, 0], ["Pd", "2g", 0, 0.5, 0.6276], ["Ga", "1c", 0.5, 0.5, 0.5], ["Sb", "1d", 0, 0, 0.5], ["Sb", "2g", 0, 0.5, 0.8642]], "relaxed_in": "r²SCAN", "starting_structure": "a calculated one from the Alexandria database"}, "ground_state": {"method": "r²SCAN", "program": "dft", "energy_above_hull_meV_per_atom": 55, "magnetic_order": "none"}, "notes_on_the_results": {"notes": ["At Sb2, a coarser mesh of k-points changes the quadrupole coupling by 0.05 mm/s.", "By Löwdin's projections, Sb1's valence shell holds 1.52 s and 3.44 p electrons, of which the p orbital along the axis of Vzz holds 1.28 electrons, and the two across it 1.08 each on average; Sb2's valence shell holds 1.55 s and 3.67 p electrons, of which the p orbital along the axis of Vzz holds 1.18 electrons, and the two across it 1.25 each on average. These counts move charge from anions to cations, so they compare only between sites with like neighbours, and to about 0.03 electron. In our tests an imbalance of under 0.2 electron followed the gradient poorly. In a few test crystals an s electron was worth about −19 mm/s of shift, and a p electron +1."]}, "run_times": {"this_property": ["r²SCAN single point with electric field gradients (10 atoms, 1,960 k-points): 33 s on 16 vCPUs (AMD EPYC).", "r²SCAN single point with electric field gradients (10 atoms, 800 k-points): 54 s on 4 vCPUs (AMD EPYC).", "r²SCAN single point (10 atoms, 384 k-points): 58 s on 4 vCPUs (AMD EPYC).", "Together these used 16 vCPU-minutes."]}}